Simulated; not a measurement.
{"material": "amorphous SiO₂/largely crystalline HfO₂ with an oxide layer of 75% Dy and 25% Lu", "family": "dipole layers between amorphous silica and largely crystalline hafnia", "design": {"dopant": "Dy", "codopant": "Lu", "share": 25}, "added_cations_1e14_per_cm2": {"Dy": 5.44, "Lu": 1.81}, "method": "Learned potentials made this structure. NEP89 quenched the two films, and PET-MAD relaxed them, and then, with every mass set to 25 u, melted the middle of the stack at 5000 K, held it at 3200 K for 4.5 ps, cooled it to 1400 K in 9 ps and then to 100 K, and relaxed it. r²SCAN in our DFT code at 500 eV (PAW, Γ point, dipole correction) then relaxed it for up to 12 steps, towards 0.12 eV/Å. Atoms tagged 0 stayed where the potentials put them, and those tagged 2 moved as one body. The undoped stacks' and crystalline oxides' values were calculated beforehand in our DFT code, with the same PAW files. A threshold shift is the vacuum step of a blank, which is the same stack with a layer of HfO₂, less this stack's. The learned potential is poor for open 4f shells, so it melted Y in place of Dy, and only the DFT relaxation tells the two apart. There Dy is trivalent, with its 4f electrons held in the core, so their levels are left out of the gap.", "check_against_measurements": "This method missed its check: for six elements, differences between mean shifts were 0.32 V off, where 0.25 was allowed and predicting no change gives 0.44. That supports a large change's direction, and not its size. The other quantities are unchecked. Measured with Dy alone, in other stacks: about −0.25 V from a 1 nm cap, of which an unknown share reached the interface (Van Elshocht et al., Journal of Vacuum Science and Technology B 27, 209, 2009). No measured shift was compared for Lu.", "limits": "There is no silicon channel, gate metal or fixed charge, and the layer was put at the interface by hand. The potentials have no explicit long-range electrostatics. PET-MAD's energies favour large dipoles more than r²SCAN's do, so it probably exaggerates differences between layers. The slab's free faces can set its gap. The melt's height is fixed by an assumed volume for each oxide, which the added thickness mostly repeats.", "note": "This is one small glass. Its step scatters from glass to glass by 0.6 to 1.2 V, depending on the layer, so only the mean of many is a prediction. A state's shares are as our DFT code divides it among the atoms, and another division would give other shares.", "caution": "Some of these results are doubtful; see the notes after them.", "zero_of_the_shifts": "The blank only adds HfO₂ to HfO₂, which should shift nothing, yet its vacuum step lies 0.26 ± 0.05 V from that of the stack with no layer, for an unknown cause. So the zero of these shifts is unsure by about that much, and those from the blank were mostly more negative than the measured ones.", "threshold_shift_of_all_cells_V": {"mean": -0.38, "standard_error": 0.07, "cells": 128, "mean_from_the_stack_with_no_layer": -0.116}, "r2SCAN": {"vacuum_step_hafnia_less_silica_eV": -1.07, "slab_gap_eV": 3.992, "highest_filled_state_shares": {"O": 0.96, "Si": 0.01, "Hf": 0.01, "Lu": 0.0, "Dy": 0.02}, "lowest_empty_state_shares": {"O": 0.4, "Si": 0.0, "Hf": 0.59, "Lu": 0.0, "Dy": 0.0}, "threshold_shift_V": -0.632, "largest_force_left_eV_per_angstrom": 0.697, "dopants": {"Dy": {"effective_coordination_number": 4.77, "oxygen_bond_angstrom": 2.25, "share_of_its_oxygens_on_Si": 0.68, "share_of_its_oxygens_on_Hf": 0.27}, "Lu": {"effective_coordination_number": 6.01, "oxygen_bond_angstrom": 2.244, "share_of_its_oxygens_on_Si": 0.09, "share_of_its_oxygens_on_Hf": 0.91}}, "Si_O_Si_bridges": 39, "oxygens_on_one_Si": 18, "O_O_bonds": 0}, "structure_from_the_learned_potentials": {"cell_angstrom": [10.5, 10.5, 29.0], "elements": "O O O O O Si Si Si Si O Si Si O O O O O O O O Si Si O O Si Si O O O O Si O O Si Si O O Si O O Si Si Si Si O Si O O O O O O Si Si O O O Si O O O O O Si O O O O O Si O O Hf O Hf Hf Hf Hf O O O O O O O O O O O Hf O O O O O O O O O O O O O O Hf Hf Hf O O O O O Hf Hf Hf O O O O O Hf Hf Hf Hf Hf Hf O Hf O Hf Hf O O O O O Hf Hf O O Hf O O O O O O O Lu O O O Dy O Dy Dy Dy Dy Dy O O O Lu O", "tags": "01101001111001001110010101100011110000111111101110000111000000000011100122111121112121122122212112121221121221212121121212212222112211112122211211111111111111111111", "positions_angstrom": [[1.5, 6.109, 8.532], [1.036, 0.66, 11.95], [4.919, 7.301, 14.48], [9.453, 1.032, 5.205], [9.328, 4.63, 12.18], [4.208, 8.184, 6.21], [9.647, 2.476, 6.0], [0.142, 3.186, 14.918], [1.463, 7.151, 13.385], [4.278, 10.05, 11.048], [7.905, 4.798, 9.421], [3.072, 6.487, 8.399], [7.533, 4.379, 7.901], [1.098, 5.958, 12.33], [8.498, 3.562, 5.586], [2.8, 2.696, 7.524], [2.16, 1.364, 9.812], [0.986, 3.392, 11.148], [5.526, 6.782, 11.993], [9.347, 2.106, 7.563], [7.524, 4.675, 6.315], [0.401, 4.481, 12.247], [7.769, 8.031, 7.644], [3.176, 2.306, 12.116], [6.704, 9.218, 7.674], [0.046, 6.81, 8.929], [2.218, 6.58, 14.732], [3.265, 4.152, 5.44], [8.193, 6.123, 5.93], [9.105, 8.671, 5.404], [1.792, 1.98, 11.329], [5.669, 2.587, 12.996], [9.014, 0.801, 9.722], [6.161, 7.121, 13.47], [9.963, 10.041, 5.716], [0.976, 9.902, 5.197], [5.645, 8.907, 6.489], [2.952, 1.328, 8.389], [6.482, 0.982, 10.479], [3.733, 4.143, 14.002], [5.122, 5.835, 10.769], [0.214, 8.442, 15.584], [7.961, 1.707, 10.601], [4.292, 3.384, 12.666], [9.309, 5.714, 9.406], [2.338, 2.895, 5.968], [8.493, 1.674, 12.12], [3.913, 6.534, 9.853], [6.571, 5.554, 10.004], [3.351, 7.867, 7.563], [0.69, 3.065, 5.835], [9.98, 10.101, 7.339], [4.397, 5.188, 6.078], [5.279, 0.011, 9.877], [5.94, 9.224, 9.114], [4.586, 4.431, 11.418], [5.934, 4.643, 5.875], [2.359, 10.478, 5.812], [3.961, 5.355, 7.646], [3.424, 9.337, 5.39], [2.252, 0.192, 7.444], [2.692, 1.472, 5.217], [4.458, 0.77, 8.652], [8.807, 7.499, 6.537], [10.143, 7.243, 7.4], [4.354, 6.725, 5.463], [0.47, 8.018, 9.916], [0.896, 3.777, 13.639], [7.897, 3.321, 10.22], [9.003, 0.622, 8.12], [7.481, 0.161, 7.69], [2.313, 8.274, 12.629], [3.913, 5.04, 23.374], [5.063, 3.289, 23.799], [5.362, 6.931, 18.287], [2.878, 5.013, 19.769], [7.994, 8.536, 19.712], [0.296, 6.658, 18.343], [10.313, 3.299, 23.803], [9.251, 9.985, 19.208], [9.417, 4.949, 17.86], [1.56, 3.322, 20.13], [2.621, 3.297, 23.75], [1.087, 3.701, 16.144], [5.383, 5.04, 21.985], [6.864, 1.206, 17.927], [1.483, 6.763, 20.177], [5.382, 8.542, 21.983], [10.309, 10.298, 23.798], [2.992, 4.811, 15.694], [7.868, 10.296, 23.748], [7.91, 8.546, 21.791], [5.384, 1.543, 21.98], [1.639, 1.676, 18.161], [2.618, 10.294, 23.746], [3.982, 6.752, 19.686], [4.386, 1.412, 18.133], [2.662, 1.549, 21.79], [4.631, 9.904, 15.208], [2.66, 8.547, 21.786], [6.705, 6.768, 20.143], [5.06, 10.292, 23.795], [5.058, 6.79, 23.798], [1.744, 8.962, 15.827], [3.656, 8.261, 15.699], [1.248, 10.298, 22.272], [2.962, 1.567, 19.644], [7.911, 5.044, 21.793], [10.309, 6.795, 23.799], [10.358, 1.603, 14.844], [7.866, 6.799, 23.749], [6.889, 3.362, 16.392], [6.502, 3.293, 22.273], [5.455, 10.25, 18.506], [1.252, 3.299, 22.275], [1.55, 10.336, 20.087], [4.048, 10.222, 19.958], [7.913, 1.548, 21.792], [6.737, 10.229, 20.147], [7.87, 3.296, 23.75], [0.361, 3.325, 18.362], [3.911, 8.542, 23.371], [9.161, 8.545, 23.376], [8.068, 4.996, 19.594], [6.498, 6.792, 22.274], [9.164, 5.045, 23.377], [2.617, 6.797, 23.742], [3.916, 1.542, 23.374], [1.241, 8.442, 18.295], [5.59, 3.074, 17.983], [6.499, 10.294, 22.273], [0.132, 8.547, 21.986], [1.631, 5.107, 18.162], [4.101, 3.462, 19.602], [9.612, 1.798, 17.787], [6.8, 3.339, 19.82], [9.165, 1.548, 23.378], [2.712, 8.613, 19.668], [0.134, 1.551, 21.987], [2.662, 5.042, 21.788], [1.246, 6.796, 22.27], [6.658, 5.377, 17.978], [4.042, 6.421, 16.779], [0.132, 5.046, 21.984], [6.69, 8.502, 18.108], [9.808, 9.752, 15.92], [7.634, 0.617, 14.355], [4.123, 3.817, 16.89], [8.279, 1.518, 19.609], [9.416, 3.425, 19.843], [0.111, 8.018, 13.973], [4.106, 8.741, 17.857], [9.578, 0.158, 13.488], [7.074, 5.818, 14.042], [7.645, 3.724, 13.034], [5.77, 10.412, 13.49], [2.047, 9.346, 10.881], [7.954, 5.259, 16.113], [8.17, 1.62, 16.133], [6.906, 8.556, 13.31], [9.216, 6.893, 19.546], [10.168, 7.159, 16.457], [0.389, 10.427, 17.892], [9.067, 3.72, 14.977]]}, "structure_after_r2SCAN": {"cell_angstrom": [10.5, 10.5, 29.0], "elements": "O O O O O Si Si Si Si O Si Si O O O O O O O O Si Si O O Si Si O O O O Si O O Si Si O O Si O O Si Si Si Si O Si O O O O O O Si Si O O O Si O O O O O Si O O O O O Si O O Hf O Hf Hf Hf Hf O O O O O O O O O O O Hf O O O O O O O O O O O O O O Hf Hf Hf O O O O O Hf Hf Hf O O O O O Hf Hf Hf Hf Hf Hf O Hf O Hf Hf O O O O O Hf Hf O O Hf O O O O O O O Lu O O O Dy O Dy Dy Dy Dy Dy O O O Lu O", "tags": "01101001111001001110010101100011110000111111101110000111000000000011100122111121112121122122212112121221121221212121121212212222112211112122211211111111111111111111", "positions_angstrom": [[1.5, 6.109, 8.532], [1.002, 0.73, 11.832], [4.917, 7.903, 14.096], [9.453, 1.032, 5.205], [9.04, 4.707, 11.793], [4.208, 8.184, 6.21], [9.647, 2.476, 6.0], [-0.353, 3.155, 14.542], [1.149, 7.065, 13.0], [4.193, 10.08, 11.022], [7.938, 4.769, 9.42], [3.072, 6.487, 8.399], [7.533, 4.379, 7.901], [0.902, 5.852, 11.94], [8.498, 3.562, 5.586], [2.8, 2.696, 7.524], [2.11, 1.364, 9.744], [0.692, 3.356, 10.775], [5.486, 7.165, 11.69], [9.347, 2.106, 7.563], [7.524, 4.675, 6.315], [0.096, 4.432, 11.873], [7.769, 8.031, 7.644], [2.966, 2.627, 11.9], [6.704, 9.218, 7.674], [0.045, 6.81, 8.914], [1.816, 6.489, 14.38], [3.265, 4.152, 5.44], [8.193, 6.123, 5.93], [9.105, 8.671, 5.404], [1.627, 2.064, 11.174], [5.369, 2.543, 12.999], [8.973, 0.776, 9.734], [6.159, 7.484, 13.136], [9.963, 10.041, 5.716], [0.976, 9.902, 5.197], [5.645, 8.907, 6.489], [2.952, 1.328, 8.389], [6.406, 0.924, 10.464], [3.431, 4.111, 14.056], [5.128, 5.93, 10.742], [-0.161, 8.346, 15.09], [7.868, 1.669, 10.572], [4.079, 3.48, 12.696], [9.326, 5.692, 9.333], [2.338, 2.895, 5.968], [8.209, 1.753, 12.127], [3.885, 6.464, 9.839], [6.607, 5.485, 10.102], [3.351, 7.867, 7.563], [0.69, 3.065, 5.835], [9.98, 10.101, 7.339], [4.397, 5.188, 6.078], [5.228, -0.039, 9.849], [5.91, 9.188, 9.099], [4.708, 4.633, 11.671], [5.934, 4.643, 5.875], [2.359, 10.478, 5.812], [3.961, 5.355, 7.646], [3.424, 9.337, 5.39], [2.252, 0.192, 7.444], [2.692, 1.472, 5.217], [4.458, 0.77, 8.652], [8.807, 7.499, 6.537], [10.143, 7.243, 7.4], [4.354, 6.725, 5.463], [0.399, 8.049, 9.881], [0.462, 3.609, 13.232], [7.778, 3.235, 10.098], [9.003, 0.622, 8.12], [7.481, 0.161, 7.69], [2.161, 8.202, 12.461], [3.44, 5.182, 22.848], [4.59, 3.431, 23.273], [4.938, 7.095, 17.762], [2.539, 5.03, 19.175], [7.504, 8.694, 19.2], [-0.146, 6.794, 17.905], [9.84, 3.441, 23.277], [8.786, 10.112, 18.67], [9.0, 5.076, 17.438], [1.11, 3.495, 19.577], [2.148, 3.439, 23.224], [0.583, 3.751, 15.745], [4.911, 5.183, 21.459], [6.383, 1.424, 17.511], [1.04, 6.886, 19.647], [4.91, 8.684, 21.456], [9.837, 10.44, 23.272], [2.505, 4.987, 15.573], [7.395, 10.438, 23.222], [7.437, 8.688, 21.265], [4.911, 1.686, 21.454], [1.158, 1.785, 17.664], [2.146, 10.436, 23.219], [3.509, 6.865, 19.1], [3.906, 1.611, 17.599], [2.19, 1.691, 21.264], [3.935, 10.267, 14.743], [2.188, 8.69, 21.26], [6.217, 6.966, 19.642], [4.587, 10.435, 23.269], [4.585, 6.933, 23.272], [1.328, 8.942, 15.294], [3.272, 8.469, 15.161], [0.776, 10.441, 21.746], [2.492, 1.665, 19.155], [7.439, 5.187, 21.267], [9.836, 6.937, 23.273], [9.763, 1.599, 14.658], [7.394, 6.941, 23.222], [6.314, 3.644, 16.027], [6.029, 3.435, 21.747], [4.972, 10.417, 17.968], [0.779, 3.441, 21.748], [1.081, 10.445, 19.573], [3.583, 10.342, 19.403], [7.44, 1.69, 21.266], [6.255, 10.38, 19.624], [7.397, 3.438, 23.224], [-0.115, 3.445, 17.888], [3.438, 8.684, 22.845], [8.688, 8.688, 22.85], [7.66, 5.179, 19.125], [6.025, 6.935, 21.748], [8.692, 5.187, 22.851], [2.144, 6.94, 23.215], [3.443, 1.684, 22.848], [0.763, 8.578, 17.755], [5.153, 3.228, 17.696], [6.027, 10.436, 21.747], [-0.34, 8.69, 21.46], [1.184, 5.292, 17.595], [3.674, 3.4, 19.425], [9.113, 1.943, 17.335], [6.346, 3.523, 19.36], [8.692, 1.69, 22.851], [2.236, 8.724, 19.134], [-0.338, 1.694, 21.461], [2.189, 5.185, 21.262], [0.774, 6.939, 21.744], [6.35, 5.646, 17.525], [3.757, 6.635, 16.134], [-0.34, 5.189, 21.458], [6.232, 8.693, 17.587], [9.368, 9.594, 15.439], [7.05, 0.526, 14.346], [3.585, 4.402, 17.168], [7.852, 1.624, 19.131], [8.946, 3.557, 19.391], [-0.242, 7.883, 13.488], [3.661, 8.9, 17.288], [8.85, -0.082, 13.402], [6.904, 6.093, 13.669], [7.253, 3.96, 12.594], [5.306, 10.603, 13.205], [1.878, 9.448, 10.824], [7.612, 5.463, 15.705], [7.616, 1.931, 15.725], [7.036, 8.851, 12.904], [8.74, 7.056, 19.071], [9.785, 7.086, 15.954], [-0.108, 10.563, 17.31], [8.605, 3.845, 14.533]]}, "notes_on_the_results": {"known_limit": "Where our DFT code holds a lanthanide's 4f shell in the core, it uses pslibrary's PAW files with an added f projector. That projector was set by agreement with VASP, so a repeat in VASP isn't wholly independent. "}, "run_times": ["melt and quench of 2 cells with the learned potential PET-MAD, 64 runs (164 atoms): 1,991 to 6,834 s each on 4 vCPUs (AMD EPYC, Intel Xeon).", "r²SCAN relaxation in our DFT code, 128 runs (164 atoms): 151 to 884 s each on 16 vCPUs (AMD EPYC, Intel Xeon).", "HSE06 single point in our DFT code, 4 runs (164 atoms): 485 to 964 s each on 16 vCPUs (AMD EPYC, Intel Xeon)."]}